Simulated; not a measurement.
{"formula": "ThNH", "space_group": "F-43m", "property": "orbital make-up of the electronic states", "method": {"name": "r²SCAN, with Löwdin's projections of the states", "program": "our DFT code", "known_error": "In our tests on 61 crystals, our DFT code and VASP agreed within 0.05 eV on a centre and 1 point on a share nine times in ten, but another choice of orbitals often changes a share by 10 to 60% of itself, and typically moves a centre by 0.1 eV, or by 0.3 for an early metal's d and 0.7 for a metal's p."}, "notes": ["Our DFT code projects the states on free atoms' orbitals, made orthogonal by Löwdin's method, and our own script averages over energy, so counts and shares are approximate.", "A shell's centre is the mean energy of the middle 80% of its filled states, over all its element's atoms, and its marks are the means around their 10% and 90% points. Its count includes its share of the bonds, so a formally empty shell has one too.", "What a shell has below the lowest energy that is counted, as in the 2s bands of N, O and F, is left out, so its count can be short.", "Energies are from the valence-band top, and states are counted down to −12 eV. A shell may have gaps between its marks, so its centre is a mean and needn't be a level. Weight in a distant band can pull a mark far out, and the centre too.", "The shares of the highest filled and the lowest empty state are means over any states that are degenerate with them. Those within 0.3 eV can differ, since a flatter band nearby can outweigh that state.", "In reality the 5f states of Th are much changed by spin–orbit coupling and by correlation, which are left out, so their figures are only a rough guide.", "The rest of the states lies in shells that aren't named, such as most elements' outer s, or in no orbital, as between the atoms. Most metals' empty p shells aren't projected on, so their neighbours' counts and shares take in part of that weight.", "The d shell of Th is wide enough to take in part of the neighbours' states, so its weight in the filled states can be too high.", "The f shell of Th is empty in the free atom, so its count is mixed in from other states, and its weight in the filled states depends much on the projection.", "r²SCAN puts the empty f levels of Th too low, so their share of the lowest empty states can be too high.", "These states are calculated without spin–orbit coupling, which would split Th 5f and Th 6d.", "The remaining notes are on the crystal's structure and ground state.", "The gap in r²SCAN is typically 20 to 30% too narrow, by our tests.", "With spin–orbit coupling a gap in r²SCAN is usually too narrow, so it needn't be nearer the real one than the gap without."], "values": {"filled_shells": {"Th 6d": {"electrons_per_atom": 2.0, "centre_eV": -2.57, "lower_mark_eV": -8.8, "upper_mark_eV": -0.9}, "Th 5f": {"electrons_per_atom": 0.6, "centre_eV": -1.11, "lower_mark_eV": -4.7, "upper_mark_eV": -0.4}, "N 2p": {"electrons_per_atom": 3.9, "centre_eV": -1.2, "lower_mark_eV": -2.7, "upper_mark_eV": -0.4}, "H 1s": {"electrons_per_atom": 1.1, "centre_eV": -2.65, "lower_mark_eV": -3.9, "upper_mark_eV": -0.6}}, "shares_within_0.3_eV_of_the_valence_band_top_percent": {"N 2p": 71, "Th 5f": 10, "Th 6d": 6, "H 1s": 4, "the rest": 8}, "shares_within_0.3_eV_of_the_conduction_band_bottom_percent": {"Th 6d": 58, "Th 5f": 28, "N 2p": 6, "the rest": 8}, "shares_of_the_highest_filled_state_percent": {"N 2p": 71, "Th 5f": 12, "H 1s": 8, "the rest": 9}, "shares_of_the_lowest_empty_state_percent": {"Th 6d": 62, "Th 5f": 24, "N 2p": 4, "the rest": 10}}, "structure": {"cell": {"a": 5.597}, "sites": [["Th", "4a", 0, 0, 0], ["N", "4c", 0.25, 0.25, 0.25], ["H", "4d", 0.75, 0.75, 0.75]], "relaxed_in": "r²SCAN", "starting_structure": "a calculated one from the Open Quantum Materials Database"}, "ground_state": {"method": "r²SCAN", "program": "our DFT code", "energy_above_hull_meV_per_atom": 0, "magnetic_order": "none"}, "run_times": {"this_property": ["Our DFT code, r²SCAN single point with density of states (3 atoms, 8×8×8 k-mesh, 17×17×17 k-mesh for the density of states): 10 s on 4 vCPUs (Intel Xeon)."]}}